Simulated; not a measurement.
{"property": "formation energy and charge levels of a defect in a 2D semiconductor or insulator", "host": "monolayer PtSe₂ (1T)", "formula": "PtSe2", "defect": "an adatom of Ca", "symbol": "Ca_ad", "series": ["Adatoms on monolayer PtSe₂, with what is put in changing", "Monolayers with Ca as an adatom, with the host changing"], "method": "Plane-wave PAW DFT in our DFT code, on a free-standing monolayer that repeats only in its plane, with no symmetry and no vibrations. r²SCAN+rVV10 made 106 rough relaxations in a cell of 36 sites at one k-point, from different sites, remade bonds, random moves and net spins, and from the lowest neutral shapes among 120 relaxations in a learned potential. The search had no starts from the learned potential PET-MAD. In 3,051 other cases its starts gave a neutral form over 0.1 eV (4% of a typical gap) below the other first starts' in 1.0%, and such a form of another defect in 2.4%. That test covered only neutral states. r²SCAN+rVV10 relaxed the lowest few at each charge in the main cell of 75 sites at Γ, and HSE06, which has no dispersion here, relaxed the lowest few of those, and each charge's shape at the next. r²SCAN+rVV10 also tried HSE06's lowest. rev-vdW-DF2 relaxed only r²SCAN+rVV10's lowest, or failing that HSE06's. Each of these three functionals has its own lattice, which is held. Forces were brought under 0.025 eV/Å. The charges from −2 to +2 were tried. The screened hybrid is a single point on HSE06's structure. It is r²SCAN with a share of exact exchange that follows the sheet's calculated screening, from 6% at short range to 100% at long range. Spin–orbit coupling is only in the values that name it, which are single points with any moment along the normal. Each listed charge's lowest state in the main cell was tested by our DFT code's search for lower electronic states. A charged cell is corrected to a lone defect by our own form of the dielectric-slab correction (after Komsa and others, Phys. Rev. X 4, 031044), with r²SCAN+rVV10's static polarisabilities and the far atoms' potentials.", "lab_check_and_known_error": "This kind missed its lab check for levels, sites and ionisation energies, and passed it for the type of doping. The levels were measured by tunnelling in Mo and W dichalcogenides on substrates, while these sheets are free, and are themselves uncertain by 0.1 to 0.35 eV. With spin–orbit shifts added, HSE06's one-electron levels missed 21 measured depths by 0.30 eV on average (14% of the gap, against a mark of 10%), mostly by being shallower, and ordered 87% of clearly different pairs rightly. Its charge transition levels missed 12 by 0.29 eV (15%), the screened hybrid's by 0.27 (14%), and both ordered only 55% rightly. HSE06 had the measured type of doping in 24 of 26 cases, and the site, shape or spin in 10 of 14, some of them measured on thicker crystals, and two hosts' ionisation energies missed by 3% on average. Before doubtful measurements were set aside those were 25 of 29, 10 of 15 and, for three hosts, 6%. No formation energy was checked against a measurement. In r²SCAN+rVV10, and mostly in Mo and W dichalcogenides, a cell about twice as large moved formation energies and levels by 0.02 eV on average (under 1% of the mean energy or gap), though a shallow carrier's can move by 0.2. In that functional VASP repeated 49 formation energies to 0.02 eV on average (0.7% of their mean size), and 99 levels to under 0.01 eV (0.3% of the gap). In 59 cases from across this kind, a search with three times the starts found an HSE06 state that was over 0.1 eV lower (4% of a typical gap) at 10 of 195 charges, by up to 0.85 eV, though at none in a Mo or W dichalcogenide.", "definitions": "A defect counts as named while its guests stay near their sites and no other atom leaves its own by most of a bond. Other defects of the same atoms, such as swaps, weren't searched in full. Charge transition levels are thermodynamic, between the lowest shapes and spins found at each charge, and include the weakly screened energy of charging a sheet in vacuum. Of the band gaps, only the screened hybrid's and G₀W₀'s have that energy too, so a level just beyond another method's edge (a negative depth) can be inside a free sheet's gap. The screened hybrid's depths can be a few tenths of an eV too large, as its gap is mostly wider than G₀W₀'s and lacks spin–orbit coupling. A substrate or a dielectric would narrow the gap, and make donors and acceptors shallower. A carrier spreads over the cell if its mean weight on the outer half of the atoms is over 60% of that on all. A charge that is only such a carrier isn't counted, and a method that doesn't hold a charge has no value for its levels. A defect that is positive at mid-gap acts as a donor, and one that is negative as an acceptor, while a neutral one may still be a deep trap. There two charges are given where a level lies within 0.1 eV, and a neutral defect's spread carrier counts as given up. The screening length is 2π times the in-plane polarisability. One-electron levels are Kohn–Sham eigenvalues above that method's valence band, aligned by the far atoms with no charge correction. They're among the ten bands on either side of the last filled one, less those that spread over the cell. Without spin or spin–orbit coupling each holds two electrons. HSE06's solid reservoirs have r²SCAN+rVV10's cells, which are scaled to its own minimum unless they hold layers, chains or molecules. In a limit that is rich in one of the host's elements, the monolayer sets the other's, and no further compound is considered. A method in which the monolayer is unstable against its elements has no such limits. Heights count from the bent sheet, and nearest atoms are in Å from the defect's middle, with z along the normal. Moments are Hirshfeld's. A small v is a vacancy.", "notes": ["HSE06 suits metals poorly, so its formation energies that rest on metallic Pt are less sure, though the levels don't rest on that. In HSE06, r²SCAN+rVV10 and rev-vdW-DF2 that metal has a cohesion of about 4.9, 6.1 and 5.9 eV an atom.", "Ca_ad(-1) is counted, in r²SCAN+rVV10 and the runs that start from it, with another shape. There: One Ca lies 1.43 Å beyond the sheet's outer plane of atoms, with 3 Se at 2.72 and 2.81 (×2) Å and 1 Pt at 2.77 Å. Of the host's atoms, these have drawn apart: Pt–Se from 2.51 to 3.50 Å. The sheet bends by 0.2 Å across the cell.", "Ca_ad(-2) fits the model of its charge poorly, so its correction is less sure.", "In the screened hybrid the charge -1 is stable over less than 0.15 eV, which is within the method's error."], "host_values": {"lattice_constants_Å": {"HSE06": [3.692], "r²SCAN+rVV10": [3.684], "rev-vdW-DF2": [3.719]}, "bonds_in_HSE06_Å": {"Pt–Se": [2.5]}, "band_gap_eV": {"HSE06": 1.98, "screened hybrid": 2.47, "r²SCAN+rVV10": 1.57, "rev-vdW-DF2": 1.3, "r²SCAN+rVV10 with spin–orbit coupling": 1.4, "G₀W₀ from r²SCAN, on HSE06's structure": 2.35}, "valence_band_from_the_vacuum_eV": {"HSE06": -6.13, "screened hybrid": -6.44, "r²SCAN+rVV10": -5.95, "rev-vdW-DF2": -5.86, "r²SCAN+rVV10 with spin–orbit coupling": -5.75}, "static_screening_length_in_r²SCAN+rVV10_Å": 45.9, "formation_energy_eV_per_formula_unit": {"HSE06": -1.55, "r²SCAN+rVV10": -1.06, "rev-vdW-DF2": -0.88}}, "formation_energy_when_neutral_eV": {"from fcc Ca": {"HSE06": -0.75, "r²SCAN+rVV10": -0.85, "rev-vdW-DF2": -0.78}}, "energy_released_as_the_free_neutral_atom_joins_the_sheet_eV": {"HSE06": 2.55, "r²SCAN+rVV10": 3.06, "rev-vdW-DF2": 2.65}, "charge_with_the_Fermi_level_at_mid_gap": {"HSE06": "0", "screened hybrid": "+1 or 0", "r²SCAN+rVV10": "+1 or 0", "rev-vdW-DF2": "0"}, "charges_stable_within_the_gap": {"HSE06": [2, 1, 0], "screened hybrid": [2, 1, 0, -1]}, "charge_transition_levels": [{"transition": "(+2/+1)", "from_the_vacuum_eV": {"HSE06": -5.77, "screened hybrid": -5.82, "r²SCAN+rVV10": -5.8, "rev-vdW-DF2": -5.8, "r²SCAN+rVV10 with spin–orbit coupling": -5.79}, "above_the_valence_band_eV": {"HSE06": 0.36, "screened hybrid": 0.63, "r²SCAN+rVV10": 0.15, "rev-vdW-DF2": 0.07, "r²SCAN+rVV10 with spin–orbit coupling": -0.04}, "below_the_conduction_band_eV": {"HSE06": 1.62, "screened hybrid": 1.85, "r²SCAN+rVV10": 1.42, "rev-vdW-DF2": 1.24, "r²SCAN+rVV10 with spin–orbit coupling": 1.44}}, {"transition": "(+1/0)", "from_the_vacuum_eV": {"HSE06": -5.27, "screened hybrid": -5.24, "r²SCAN+rVV10": -5.21, "rev-vdW-DF2": -5.35, "r²SCAN+rVV10 with spin–orbit coupling": -5.2}, "above_the_valence_band_eV": {"HSE06": 0.86, "screened hybrid": 1.2, "r²SCAN+rVV10": 0.74, "rev-vdW-DF2": 0.51, "r²SCAN+rVV10 with spin–orbit coupling": 0.55}, "below_the_conduction_band_eV": {"HSE06": 1.12, "screened hybrid": 1.27, "r²SCAN+rVV10": 0.83, "rev-vdW-DF2": 0.79, "r²SCAN+rVV10 with spin–orbit coupling": 0.84}}, {"transition": "(0/-1)", "caution": "Some of these results are doubtful; see the notes after them.", "from_the_vacuum_eV": {"HSE06": -4.04, "screened hybrid": -4.1, "r²SCAN+rVV10": -4.12, "rev-vdW-DF2": -4.27, "r²SCAN+rVV10 with spin–orbit coupling": -4.11}, "above_the_valence_band_eV": {"HSE06": 2.09, "screened hybrid": 2.34, "r²SCAN+rVV10": 1.83, "rev-vdW-DF2": 1.59, "r²SCAN+rVV10 with spin–orbit coupling": 1.65}, "below_the_conduction_band_eV": {"HSE06": -0.11, "screened hybrid": 0.13, "r²SCAN+rVV10": -0.25, "rev-vdW-DF2": -0.28, "r²SCAN+rVV10 with spin–orbit coupling": -0.25}, "notes_on_the_results": {"caution": ["The defect overlaps its images, so this value depends on the cell's size. In r²SCAN+rVV10 it moves by +0.16 eV from Γ to the zone's boundary. At the charge -1, r²SCAN+rVV10 has another shape or spin than HSE06, and rev-vdW-DF2 starts from that."]}}, {"transition": "(-1/-2)", "caution": "Some of these results are doubtful; see the notes after them.", "from_the_vacuum_eV": {"HSE06": -3.8, "screened hybrid": -3.78, "r²SCAN+rVV10": -3.67, "rev-vdW-DF2": -3.71, "r²SCAN+rVV10 with spin–orbit coupling": -3.63}, "above_the_valence_band_eV": {"HSE06": 2.33, "screened hybrid": 2.67, "r²SCAN+rVV10": 2.28, "rev-vdW-DF2": 2.15, "r²SCAN+rVV10 with spin–orbit coupling": 2.12}, "below_the_conduction_band_eV": {"HSE06": -0.35, "screened hybrid": -0.19, "r²SCAN+rVV10": -0.71, "rev-vdW-DF2": -0.85, "r²SCAN+rVV10 with spin–orbit coupling": -0.72}, "notes_on_the_results": {"caution": ["At the charge -1, r²SCAN+rVV10 has another shape or spin than HSE06, and rev-vdW-DF2 starts from that."]}}], "agreement_of_the_methods": "HSE06, r²SCAN+rVV10 and rev-vdW-DF2 agree on the sign of the formation energy from the elements, and span 0.10 eV, or 12% of the largest. HSE06, screened hybrid, r²SCAN+rVV10 and rev-vdW-DF2 agree on its charge at mid-gap, though a level lies close to there. From the vacuum, the 4 functionals' (+2/+1) levels span 0.05 eV, or 3% of HSE06's gap. From the vacuum, the 4 functionals' (+1/0) levels span 0.14 eV, or 7% of HSE06's gap. From the vacuum, the 4 functionals' (0/-1) levels span 0.23 eV, or 12% of HSE06's gap. From the vacuum, the 4 functionals' (-1/-2) levels span 0.13 eV, or 7% of HSE06's gap.", "states": [{"charge": 2, "method": "HSE06", "net_spin_μB": 0, "structure": "One Ca lies 1.76 Å beyond the sheet's outer plane of atoms, in line with a site of Se on the sheet's far side along the normal, with 3 Se at 2.77 Å and 3 Pt at 3.70 Å.", "Bader_charges_e": ["Ca +1.56"], "one_electron_levels_in_the_gap_eV": {"HSE06": ["1.70: empty, 55% on Se, 36% on Pt, 9% on Ca"], "r²SCAN+rVV10 with spin–orbit coupling": ["1.12 (×2): empty", "1.25 (×4): empty", "1.35 (×2): empty", "1.38 (×2): empty"]}, "charge_correction_eV": 3.64, "nearest_atoms": ["Ca 0.00 0.00 3.16", "Se 1.88 1.09 1.45", "Se -0.01 -2.19 1.46", "Se -1.90 1.09 1.46", "Pt 1.84 -1.07 0.14", "Pt -0.01 2.14 0.14", "Pt -1.86 -1.07 0.14"], "next_states_found": [{"higher_by_eV": {"HSE06": 0.01}, "net_spin_μB": 0, "structure": "One Ca lies 1.88 Å beyond the sheet's outer plane of atoms, in line with a site of Pt along the normal, with 3 Se at 2.83 Å and 1 Pt at 3.14 Å."}]}, {"charge": 1, "method": "HSE06", "net_spin_μB": 1, "structure": "One Ca lies 1.68 Å beyond the sheet's outer plane of atoms, in line with a site of Pt along the normal, with 3 Se at 2.76 and 2.82 (×2) Å and 1 Pt at 3.01 Å. Of the host's atoms, these have drawn apart: Pt–Se from 2.50 to 3.03 Å.", "largest_moments_μB": ["Pt 0.36", "Se 0.33", "Se 0.12"], "Bader_charges_e": ["Ca +1.52"], "one_electron_levels_in_the_gap_eV": {"HSE06": ["0.62: up, filled, 65% on Se, 34% on Pt", "1.84: up, empty, 56% on Se, 36% on Pt, 7% on Ca", "1.78: down, empty, 57% on Se, 40% on Pt", "1.85: down, empty, 57% on Se, 37% on Pt, 6% on Ca", "1.97: down, empty, 59% on Se, 37% on Pt"], "r²SCAN+rVV10 with spin–orbit coupling": ["0.64: filled", "1.19: empty", "1.26 (×2): empty", "1.31 (×2): empty"]}, "charge_correction_eV": 1.05, "nearest_atoms": ["Ca 0.00 0.00 3.05", "Se 2.07 -1.20 1.68", "Se -0.14 2.23 1.34", "Se -2.00 -0.99 1.34", "Pt -0.13 0.08 0.04"], "next_states_found": [{"higher_by_eV": {"HSE06": 0.12}, "net_spin_μB": 1, "structure": "One Ca lies 1.53 Å beyond the sheet's outer plane of atoms, in line with a site of Se on the sheet's far side along the normal, with 3 Se at 2.66, 2.71 and 2.77 Å and 3 Pt at 3.45, 3.54 and 3.59 Å. Of the host's atoms, these have drawn apart: Pt–Se from 2.50 to 3.00 Å. The sheet bends by 0.2 Å across the cell."}, {"higher_by_eV": {"HSE06": 0.21}, "net_spin_μB": 1, "structure": "One Ca lies 1.81 Å beyond the sheet's outer plane of atoms, in line with a site of Se on the sheet's far side along the normal, with 3 Se at 2.78 Å and 2 Pt at 3.74 Å."}]}, {"charge": 0, "method": "HSE06", "net_spin_μB": 0, "structure": "One Ca lies 1.45 Å beyond the sheet's outer plane of atoms, with 3 Se at 2.74 and 2.82 (×2) Å and 1 Pt at 2.80 Å. Of the host's atoms, these have drawn apart: Pt–Se from 2.50 to 3.01 Å and Pt–Se from 2.50 to 3.50 Å. The sheet bends by 0.2 Å across the cell.", "Bader_charges_e": ["Ca +1.49"], "one_electron_levels_in_the_gap_eV": {"HSE06": ["0.71: filled, 70% on Se, 28% on Pt"], "r²SCAN+rVV10 with spin–orbit coupling": ["0.67 (×2): filled", "1.31 (×2): empty"]}, "nearest_atoms": ["Ca 0.00 0.00 2.80", "Se 2.24 -1.29 1.90", "Pt -0.33 0.19 0.03", "Se -0.37 2.34 1.26", "Se -2.21 -0.85 1.26"], "next_states_found": [{"higher_by_eV": {"HSE06": 0.19}, "net_spin_μB": 0, "structure": "One Se lies 0.50 Å outwards and 0.90 Å sideways from a site of Se, with 2 Pt at 2.48 and 2.54 Å and 1 Ca at 2.65 Å. From it, that site's other neighbours are 1 Pt at 3.56 Å. One Ca lies 1.20 Å beyond the sheet's outer plane of atoms, in a hollow, with 3 Se at 2.65, 2.68 and 2.82 Å and 3 Pt at 2.98, 3.33 and 3.50 Å. Of the host's atoms, these have drawn apart: Pt–Se from 2.50 to 3.06 Å. The sheet bends by 0.2 Å across the cell."}, {"higher_by_eV": {"HSE06": 0.48}, "net_spin_μB": 2, "structure": "One Ca lies 1.25 Å beyond the sheet's outer plane of atoms, in line with a site of Se on the sheet's far side along the normal, with 3 Se at 2.66 and 2.68 (×2) Å and 3 Pt at 3.31 (×2) and 3.33 Å. Of the host's atoms, these have drawn apart: Pt–Se from 2.50 to 3.09 Å and Pt–Se from 2.50 to 3.10 Å. The sheet bends by 0.3 Å across the cell."}]}, {"charge": -1, "method": "HSE06", "net_spin_μB": 1, "structure": "One Se lies 0.54 Å outwards and 0.90 Å sideways from a site of Se, with 2 Pt at 2.50 and 2.54 Å and 1 Ca at 2.71 Å. From it, that site's other neighbours are 1 Pt at 3.61 Å. One Ca lies 0.91 Å beyond the sheet's outer plane of atoms, in line with a site of Se on the sheet's far side along the normal, with 4 Se at 2.67, 2.71, 2.75 and 3.23 Å and 3 Pt at 2.94, 3.09 and 3.20 Å. Of the host's atoms, these have drawn apart: Pt–Se from 2.50 to 3.09 Å and Pt–Se from 2.50 to 3.30 Å. The sheet bends by 0.4 Å across the cell.", "largest_moments_μB": ["Se 0.38", "Pt 0.36", "Se 0.08"], "Bader_charges_e": ["Se -0.51", "Ca +1.46"], "one_electron_levels_in_the_gap_eV": {"HSE06": ["0.49: up, filled, 65% on Se, 34% on Pt", "0.75: up, filled, 72% on Se, 26% on Pt", "0.02: down, filled, 78% on Se, 21% on Pt", "0.14: down, filled, 83% on Se, 15% on Pt", "0.75: down, filled, 72% on Se, 26% on Pt", "1.74: down, empty, 58% on Se, 40% on Pt"], "r²SCAN+rVV10 with spin–orbit coupling": ["0.66 (×2): filled", "1.21: filled", "1.33: empty"]}, "charge_correction_eV": 0.62, "nearest_atoms": ["Se 0.44 -1.27 2.10", "Ca -0.44 1.27 2.44", "Pt 1.75 0.22 0.52", "Pt -0.19 -2.92 0.34", "Pt -2.18 0.39 0.24", "Se -2.43 2.63 1.29", "Se 2.09 2.26 1.99", "Se -0.14 1.29 -0.77", "Se -1.98 -1.73 -0.92", "Se 1.60 -1.77 -0.96", "Se 1.69 -4.09 1.47", "Pt -0.36 3.55 0.21", "Se 3.67 -0.87 1.60", "Se -2.14 -3.96 1.50", "Se -4.09 -0.63 1.35"], "next_states_found": [{"higher_by_eV": {"HSE06": 0.06}, "net_spin_μB": 1, "structure": "One Ca lies 1.42 Å beyond the sheet's outer plane of atoms, with 3 Se at 2.73 and 2.82 (×2) Å and 1 Pt at 2.78 Å. Of the host's atoms, these have drawn apart: Pt–Se from 2.50 to 3.00 Å and Pt–Se from 2.50 to 3.53 Å. The sheet bends by 0.2 Å across the cell."}, {"higher_by_eV": {"HSE06": 0.53}, "net_spin_μB": 3, "structure": "One Ca lies 1.34 Å beyond the sheet's outer plane of atoms, in line with a site of Se on the sheet's far side along the normal, with 3 Se at 2.67 Å and 3 Pt at 3.30 and 3.41 (×2) Å. Of the host's atoms, these have drawn apart: Pt–Se from 2.50 to 2.95 Å and Pt–Se from 2.50 to 3.09 Å. The sheet bends by 0.3 Å across the cell."}]}, {"charge": -2, "method": "HSE06", "net_spin_μB": 0, "structure": "One Se lies 0.58 Å outwards and 0.84 Å sideways from a site of Se, with 2 Pt at 2.51 and 2.53 Å and 1 Ca at 2.77 Å. From it, that site's other neighbours are 1 Pt at 3.61 Å. One Se lies 0.58 Å outwards and 0.84 Å sideways from a site of Se, with 2 Pt at 2.51 and 2.53 Å and 1 Ca at 2.77 Å. From it, that site's other neighbours are 1 Pt at 3.61 Å. One Ca lies 0.79 Å beyond the sheet's outer plane of atoms, in line with a site of Se on the sheet's far side along the normal, with 4 Se at 2.68, 2.77 (×2) and 3.06 Å and 3 Pt at 2.96 (×2) and 3.01 Å. Those two sites are 3.70 Å apart, in one plane of atoms. Of the host's atoms, these have drawn apart: Pt–Se from 2.50 to 3.16 Å (×2). The sheet bends by 0.4 Å across the cell.", "Bader_charges_e": ["Se -0.52", "Se -0.52", "Ca +1.44"], "one_electron_levels_in_the_gap_eV": {"HSE06": ["0.08: filled, 72% on Se, 27% on Pt", "0.21: filled, 81% on Se, 17% on Pt", "0.74: filled, 72% on Se, 27% on Pt", "0.78: filled, 75% on Se, 24% on Pt"], "r²SCAN+rVV10 with spin–orbit coupling": ["0.11 (×2): filled", "0.17 (×2): filled", "0.70 (×2): filled", "0.74 (×2): filled"]}, "charge_correction_eV": 2.83, "nearest_atoms": ["Se 1.54 1.34 2.15", "Se -0.39 -2.00 2.15", "Ca -1.14 0.66 2.28", "Pt -0.98 -3.69 0.39", "Pt 2.71 2.69 0.39", "Pt 1.02 -0.59 0.58", "Pt -2.95 -0.39 0.17", "Pt -1.14 2.75 0.17", "Se -3.24 1.87 1.13", "Se -0.85 0.49 -0.76", "Se 0.82 3.65 -0.92", "Se -2.75 -2.54 -0.92", "Se 2.63 0.56 -0.90", "Se 0.83 -2.56 -0.90", "Se 4.67 1.65 1.53", "Se 0.91 -4.87 1.53", "Se 2.92 -1.69 1.67", "Se -2.94 -4.73 1.53", "Se 2.62 4.91 1.53", "Se -4.86 -1.39 1.28", "Se -1.23 4.90 1.28"]}], "lowest_neutral_shapes_of_the_search": [{"method": "r²SCAN+rVV10, roughly, in the small cell", "above_the_lowest_eV": 0.0, "net_spin_μB": 0, "structure": "One Ca lies 1.46 Å beyond the sheet's outer plane of atoms, in line with a site of Pt along the normal, with 3 Se at 2.72 and 2.80 (×2) Å and 1 Pt at 2.83 Å. Of the host's atoms, these have drawn apart: Pt–Se from 2.51 to 3.48 Å."}, {"method": "r²SCAN+rVV10, roughly, in the small cell", "above_the_lowest_eV": 0.19, "net_spin_μB": 0, "structure": "One Ca lies 1.23 Å beyond the sheet's outer plane of atoms, in a hollow, with 3 Se at 2.63, 2.65 and 2.80 Å and 3 Pt at 3.07, 3.34 and 3.50 Å. Of the host's atoms, these have drawn apart: Pt–Se from 2.51 to 3.50 Å."}, {"method": "r²SCAN+rVV10, roughly, in the small cell", "above_the_lowest_eV": 0.28, "net_spin_μB": 2, "structure": "One Ca lies 1.66 Å beyond the sheet's outer plane of atoms, in line with a site of Pt along the normal, with 3 Se at 2.73 and 2.78 (×2) Å and 1 Pt at 2.97 Å."}, {"method": "r²SCAN+rVV10, roughly, in the small cell", "above_the_lowest_eV": 0.36, "net_spin_μB": 2, "structure": "One Ca lies 1.51 Å beyond the sheet's outer plane of atoms, in line with a site of Se on the sheet's far side along the normal, with 3 Se at 2.65, 2.68 and 2.71 Å and 3 Pt at 3.47, 3.49 and 3.54 Å."}], "run_times": ["r²SCAN+rVV10 single point in our DFT code (36 atoms): 16 s on 4 vCPUs (AMD EPYC).", "r²SCAN+rVV10 rough relaxations of the search, up to eight in turn, in our DFT code, 18 runs (37 atoms): 91 to 2,214 s each on 4 vCPUs (AMD EPYC 9755).", "relaxations with a learned potential, and not DFT (37 atoms): 5 s on one shared H100.", "r²SCAN+rVV10 single point in our DFT code, 7 runs (75 to 76 atoms): 33 to 218 s each on 16 vCPUs (AMD EPYC, AMD EPYC 9755).", "r²SCAN+rVV10 relaxation in our DFT code, 14 runs (76 atoms): 129 to 501 s each on 16 vCPUs (AMD EPYC 9755).", "HSE06 single point in our DFT code (75 atoms): 15 s on one H200.", "HSE06 relaxation in our DFT code, 22 runs (76 atoms): 11 to 27 s each on one H100.", "HSE06 search for a lower electronic state in our DFT code, 7 runs (76 atoms): 24 to 41 s each on one H100.", "r²SCAN+rVV10 search for a lower electronic state in our DFT code, 7 runs (76 atoms): 315 to 442 s each on 16 vCPUs (AMD EPYC 9755, Intel Xeon 6975P-C).", "screened hybrid single point in our DFT code (75 atoms): 23 s on one H200.", "screened hybrid single point with a search for a lower electronic state in our DFT code, 5 runs (76 atoms): 41 to 103 s each on one H100.", "rev-vdW-DF2 single point in our DFT code (75 atoms): 21 s on 16 vCPUs (AMD EPYC).", "rev-vdW-DF2 relaxation with a search for a lower electronic state in our DFT code, 5 runs (76 atoms): 99 to 221 s each on 16 vCPUs (AMD EPYC 9755).", "r²SCAN+rVV10 spin–orbit single point in our DFT code (75 atoms): 12 s on one H100.", "r²SCAN+rVV10 spin–orbit single point with a search for a lower electronic state in our DFT code, 5 runs (76 atoms): 19 to 33 s each on one H100."]}